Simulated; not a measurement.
{"formula": "ScCu3Al2", "space_group": "P6_3/mmc", "property": "optical response and colour of a metal", "method": {"name": "r²SCAN", "program": "dft", "known_error": "In our tests on 21 metals, its reflectance near 633 nm missed the measured one by 4 percentage points in the median, but by 19 to 28 in copper, TiN and AuAl₂, and in an earlier test by 38 in VN."}, "notes": ["The spectrum is that of independent particles, without local fields or spin–orbit coupling. The free electrons' damping isn't calculated, but taken as 0.1 eV. The transitions between bands are smeared by 0.1 eV, and their lifetimes, which would smooth peaks and dips, are left out.", "A reflectance is a flat surface's at normal incidence, and the colour is that of its mirror reflection in daylight. They and ε are means over polarisations. The film is free-standing and has that mean ε, and the sunlight is AM1.5G. The sphere is far smaller than the wavelength, and a value for a range is a mean over photon energy.", "r²SCAN puts the filled d bands of Cu too high, so any transitions from them begin too low, in a true metal by some tenths of an eV.", "The lowest plasmon is taken as the first energy at which ε₁ rises through zero with an ε₂ under 2, or under 5 if that zero is sharp. The strongest peak of energy loss can lie far higher. Over 8 eV ε₁ often grazes zero, so the plasmon can be many eV wide, and another zero could have counted. Its energy hasn't been tested against measurement."], "values": {"unscreened_plasma_energy_of_free_electrons_eV": 4.73, "least_unscreened_plasma_energy_over_polarisations_eV": 2.65, "polarisation_of_plasmon_and_onset": "across c", "lowest_plasmon_eV": 14.9, "interband_onset_eV": null, "reflectance_percent": {"450 nm": 56, "550 nm": 56, "633 nm": 58, "650 nm": 58}, "permittivity_at_633_nm": {"ε1": -4.3, "ε2": 22}, "interband_ε2": {"0.5 eV": 17, "0.75 eV": 46, "1 eV": 42, "1.25 eV": 35, "1.5 eV": 33, "2 eV": 21, "3 eV": 12, "5 eV": 9.5}, "plasmonic_quality_−ε1/ε2_at_633_nm": 0.2, "colour_CIELAB": {"L*": 80, "a*": 1, "b*": 1, "C*": 2}, "sunlight_absorbed_by_an_opaque_piece_percent": 37, "daylight_through_a_10_nm_film_percent": 23, "width_of_hyperbolic_range_eV": 0.1, "absorption_of_a_small_sphere_in_water_um2_per_um3": {"400 to 700 nm": 16, "700 to 1350 nm": 4.8}, "mean_interband_ε2_from_800_to_2500_nm": 37}, "structure": {"cell": {"a": 4.14, "c": 11.716}, "sites": [["Sc", "2b", 0, 0, 0.25], ["Cu", "2a", 0, 0, 0], ["Cu", "4f", "1/3", "2/3", 0.1387], ["Al", "4f", "1/3", "2/3", 0.5776]], "relaxed_in": "r²SCAN", "starting_structure": "a calculated one from the Alexandria database"}, "ground_state": {"method": "r²SCAN", "program": "dft", "energy_above_hull_meV_per_atom": 36, "magnetic_order": "none"}, "notes_on_the_results": {"notes": ["The free electrons' plasma energy is 4.73 eV (5.5 across c and 2.6 along c). The plasmon is given for light polarised across c, where the crystal conducts best. That polarisation's ε₁ first rises through zero at 2.34 eV, but with an ε₂ of 14 that is too damped to count as a plasmon. The lowest zero that is sharp, or has little loss, is the plasmon at 14.90 eV.", "Up to 8 eV, the mean ε₂ of the transitions between bands has a local peak of 44 at 0.8 eV. For light polarised across c, the ε₂ of the transitions between bands is already over 1 at 0.3 eV, the lowest energy that is looked at, so no onset is given. A clear window, in which it stays under 1 just above the plasmon, is looked for only where the plasmon lies under 5 eV.", "At 633 nm, by axis, ε is −1.8 + 18i across c and −9.1 + 28i along c. Depending on the polarisation, it reflects 54% across c and 65% along c, a contrast of 11 points.", "The absorption of a small sphere of it in water has no strong, clear peak between 0.5 and 5 eV, but rises to 57 μm² per μm³ by 5 eV. The sphere's plasmon needs ε₁ near −3.5 and a small ε₂.", "From 0.44 eV to 0.54 eV the crystal is hyperbolic: ε₁ is negative for one polarisation and positive for another, and in both larger in size than ε₂. The loss matters least at 0.48 eV, where ε is −78 + 45i across c and 23 + 12i along c. Its lower end is set by the positive ε₁, and just beyond it ε is 12 + 15i along c. Its upper end is set by the negative ε₁, and just beyond it ε is −44 + 47i across c."]}, "run_times": {"this_property": ["r²SCAN single point with independent-particle optics (12 atoms, 484 k-points, 140 bands, k·p interpolation between the k-points): 2.5 min on 4 vCPUs (AMD EPYC)."]}}